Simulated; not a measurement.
{"formula": "GeN4H10F6", "space_group": "P2_1/c", "property": "electric field gradients and quadrupole couplings", "method": {"name": "r²SCAN+rVV10", "program": "dft", "known_error": "In our tests on 74 crystals, 83 quadrupole couplings of various elements lay typically 10% from the measured ones, and within 25% four times in five, though small ones can be far off."}, "notes": ["The gradients are for atoms at rest. Vzz is the tensor's principal value of largest size. A coupling is the size of eQVzz/h, for the isotope's tabulated quadrupole moment Q (Stone, IAEA, INDC(NDS)-0833, 2021). A site's number counts its element's sites in the structure's order.", "Our tests had no ²H, and no ¹⁴N in a molecule. Where water or a CH₃, NH₃ or NH₄ group turns, a measured coupling is an average, and can be far smaller.", "The remaining notes are on the crystal's structure and ground state.", "In a crystal of molecules, the gap in r²SCAN+rVV10 was typically 35 to 45% narrower than by G₀W₀ in our tests."], "caution": "Some of these results are doubtful; see the notes after them.", "values": {"sites": {"Ge": {"Vzz_1e21_V_per_m2": 4.25, "asymmetry": 0.05, "isotope": "73Ge", "quadrupole_coupling_size_MHz": 20.1, "highest_NQR_line_MHz": 3.36}, "N1": {"Vzz_1e21_V_per_m2": 6.25, "asymmetry": 0.3, "Vzz_axis": "towards a neighbouring N", "isotope": "14N", "quadrupole_coupling_size_MHz": 3.09, "highest_NQR_line_MHz": 2.55}, "N2": {"Vzz_1e21_V_per_m2": -11.3, "asymmetry": 0.98, "isotope": "14N", "quadrupole_coupling_size_MHz": 5.57, "highest_NQR_line_MHz": 5.54}, "H1": {"Vzz_1e21_V_per_m2": 2.91, "asymmetry": 0.07, "isotope": "2H", "quadrupole_coupling_size_MHz": 0.201, "highest_NQR_line_MHz": 0.155}, "H2": {"Vzz_1e21_V_per_m2": 2.92, "asymmetry": 0.07, "isotope": "2H", "quadrupole_coupling_size_MHz": 0.202, "highest_NQR_line_MHz": 0.155}, "H3": {"Vzz_1e21_V_per_m2": 3.32, "asymmetry": 0.17, "isotope": "2H", "quadrupole_coupling_size_MHz": 0.229, "highest_NQR_line_MHz": 0.182}, "H4": {"Vzz_1e21_V_per_m2": 1.91, "asymmetry": 0.1, "isotope": "2H", "quadrupole_coupling_size_MHz": 0.132, "highest_NQR_line_MHz": 0.102}, "H5": {"Vzz_1e21_V_per_m2": 3.34, "asymmetry": 0.16, "isotope": "2H", "quadrupole_coupling_size_MHz": 0.231, "highest_NQR_line_MHz": 0.182}, "F1": {"Vzz_1e21_V_per_m2": 13.8, "asymmetry": 0.06}, "F2": {"Vzz_1e21_V_per_m2": 11.5, "asymmetry": 0.15}, "F3": {"Vzz_1e21_V_per_m2": 13.6, "asymmetry": 0.08}}}, "structure": {"cell": {"a": 5.869, "b": 5.096, "c": 11.541, "beta": 110.27}, "sites": [["Ge", "2a", 0, 0, 0], ["N", "4e", 0.3108, 0.0994, 0.7779], ["N", "4e", 0.4102, 0.1618, 0.3419], ["H", "4e", 0.1563, 0.1427, 0.7048], ["H", "4e", 0.2672, 0.5348, 0.3332], ["H", "4e", 0.2776, 0.0798, 0.3683], ["H", "4e", 0.4344, 0.0143, 0.7405], ["H", "4e", 0.4546, 0.7171, 0.0792], ["F", "4e", 0.0787, 0.6953, 0.6376], ["F", "4e", 0.1234, 0.7487, 0.4232], ["F", "4e", 0.2934, 0.152, 0.0565]], "relaxed_in": "r²SCAN+rVV10", "starting_structure": "a calculated one from the Materials Project"}, "ground_state": {"method": "r²SCAN+rVV10", "program": "dft", "energy_above_hull_meV_per_atom": 128, "magnetic_order": "none"}, "notes_on_the_results": {"notes": ["By Löwdin's projections, N1's p orbital along the axis of Vzz holds 1.12 electrons, and the two across it 1.42 each on average; N2's p orbital along the axis of Vzz holds 1.72 electrons, and the two across it 1.17 each on average. These counts move charge from anions to cations, so they compare only between sites with like neighbours, and to about 0.03 electron. In our tests such counts followed large changes of a gradient, but not always those of about 10%.", "Where the asymmetry is near 1, Vzz's sign and axis say little."]}, "run_times": {"this_property": ["r²SCAN+rVV10 single point with electric field gradients (42 atoms, 140 k-points): 12 s on 16 vCPUs (AMD EPYC).", "r²SCAN+rVV10 single point (42 atoms, 140 k-points): 17 s on 16 vCPUs (AMD EPYC).", "Together these used 7.7 vCPU-minutes."]}}